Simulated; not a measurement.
{"formula": "NdTe2Se", "space_group": "Cmcm", "property": "relaxed structure and formation energy", "method": {"name": "r²SCAN+rVV10", "program": "our DFT code", "known_error": "On layered crystals in our tests, it missed measured formation enthalpies by 0.08 eV per atom and volumes by 1.9% on average. Its competing phases and elements may have used any of our builds. Put on one zero, their energies agreed within 0.13 meV per atom in nine of ten, but about one magnetic run in fifty ended in another state."}, "notes": ["The values with spin–orbit coupling rest on a further run, with no atom moved. All the others leave it out. The coupling's change in the states at the Fermi level is from a coarse mesh of k-points, which in our tests left it up to 0.06 per eV per atom off.", "The hull is built from a list of measured and predicted phases of these elements, in the same method. Most of those were relaxed by a learned potential and then loosely by DFT, which in a few left the potential's cell as it was.", "The states at the Fermi level are averaged over about 0.1 eV.", "A label such as Te1 counts that element's sites, in the structure's order.", "Nd is calculated as trivalent, with its 4f electrons held in the core, so their moment and levels are left out. Its PAW file is pslibrary's, regenerated with an added f projector that was set by agreement with VASP.", "Holding 4f in the core leaves false steps in formation energy from one lanthanide to the next. The energy above the hull mostly cancels these steps. A frozen 4f shell overstates the lanthanides' contraction.", "Its values with spin–orbit coupling are our DFT code's without it, plus the changes that VASP finds in r²SCAN, since our DFT code can't add it with our PAW files that hold 4f electrons in the core."], "caution": "Some of these results are doubtful; see the notes after them.", "structure": {"cell": {"a": 4.235, "b": 25.397, "c": 4.321}, "sites": [["Nd", "4c", 0, 0.1777, 0.25], ["Te", "4c", 0, 0.5738, 0.25], ["Te", "4c", 0, 0.9261, 0.25], ["Se", "4c", 0, 0.2953, 0.25]], "relaxed_in": "r²SCAN+rVV10", "before_relaxation": {"source": "a calculated one from the Materials Project", "space_group": "Cmcm", "cell": {"a": 4.305, "b": 25.93, "c": 4.3}, "sites": [["Nd", "4c", 0, 0.1789, 0.25], ["Te", "4c", 0, 0.5767, 0.25], ["Te", "4c", 0, 0.9236, 0.25], ["Se", "4c", 0, 0.2943, 0.25]]}}, "values": {"formation_energy_eV_per_atom": -1.337, "energy_above_hull_meV_per_atom": 5, "band_gap_eV": 0.0, "states_at_fermi_level_per_eV_per_atom": 0.16, "unenhanced_sommerfeld_coefficient_mJ_per_K2_per_mol_of_atoms": 0.37, "density_g_per_cm3": 6.84, "volume_Å3_per_atom": 29.04, "magnetic_order_without_4f_moments": "none", "formation_energy_with_spin_orbit_eV_per_atom": -1.328, "band_gap_with_spin_orbit_eV": 0.0, "states_at_fermi_level_with_spin_orbit_per_eV_per_atom": 0.17, "dimensions_of_bonding": 2, "is_polar": false, "nearest_neighbours_Å": {"Nd–Se": 2.99, "Te–Te": 3.02}, "neighbours": {"Nd": "5 Se (1 at 2.99 and 4 at 3.10 Å) and 4 Te (2 at 3.38 and 2 at 3.41 Å)", "Te1": "4 Te at 3.02 Å and 2 Nd at 3.38 Å", "Te2": "4 Te at 3.02 Å and 2 Nd at 3.41 Å", "Se": "5 Nd (1 at 2.99 and 4 at 3.10 Å)"}, "lowest_mixture_of_other_formulas": [{"formula": "Nd2Se3", "space_group": "Pnma", "share_of_atoms": 0.417, "formation_energy_eV_per_atom": -2.229, "structure_is_by_analogy": true}, {"formula": "NdTe3", "space_group": "Cmcm", "share_of_atoms": 0.333, "formation_energy_eV_per_atom": -1.166, "structure_is_from": "the Materials Project"}, {"formula": "Te", "share_of_atoms": 0.25}], "energy_above_that_mixture_meV_per_atom": -19}, "measured": ["Measured: volume 28.31 Å³/atom (diffraction)."], "notes_on_the_results": {"notes": ["DFT reaches this structure both by itself and after a learned potential has taken the relaxation's first steps. No distortion of lower symmetry was looked for, except any that an order of spins or orbitals brings, so the crystal may be unstable against one.", "Through its 4 Te and 5 Se, Nd shares faces with 4 Nd, edges with 4 Nd, and corners with 4 Nd.", "The strongest bonds, judged by their lengths, form layers, and the shortest contact between those is Te–Te at 4.31 Å.", "The formation energy is relative to double hcp Nd, trigonal Te and trigonal Se.", "The crystal lies 5 meV per atom above another structure of this formula, one from the Materials Project in space group Cmcm too, with much the same sites. That structure has a formation energy of −1.342 eV per atom and 29.1 Å³ per atom, and is listed with 8 atoms in its primitive cell. On its own mesh of k-points, that structure's gap is zero in r²SCAN+rVV10.", "No lower state came from starting with parallel spins.", "The lower structure of this formula is probably the crystal itself, calculated on other k-points, so the energy above the hull may be only their error."]}, "run_times": {"relaxation_and_ground_state": ["Our DFT code, r²SCAN+rVV10 single point, 5 runs (8 atoms): from 14 s (160 k-points, light settings) to 21 s (160 k-points, spin-polarised, light settings) on 4 vCPUs (AMD EPYC), summing to 84 s.", "Our DFT code, r²SCAN+rVV10 relaxation, 3 runs (8 atoms): from 8 s (80 k-points, 5 steps) to 26 s (480 k-points, 7 steps) on 16 vCPUs (AMD EPYC), summing to 50 s.", "Our DFT code, r²SCAN+rVV10 relaxation (8 atoms, 80 k-points, 6 steps): 19 s on 4 vCPUs (AMD EPYC).", "Our DFT code, r²SCAN+rVV10 single point with band energies (8 atoms, 243 k-points, bands at 179 k-points): 10 s on 16 vCPUs (AMD EPYC)."]}}